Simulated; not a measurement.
{"formula": "Ag2Au8Sb", "space_group": "P4/mmm", "property": "Bader charges", "method": {"name": "r²SCAN, with Bader's analysis of the density", "program": "our DFT code", "known_error": "In our tests on over 100 crystals, our DFT code's and VASP's mean charges of an element differed by 0.01 e in the median, and by about 0.3 e at most, in perchlorates, where our DFT code's match a calculation with all the electrons."}, "notes": ["Sites are numbered by element in the order of the structure's list, and are given only where an element's atoms differ by 0.05 e or more.", "A Bader charge is not an oxidation state: in a salt it's usually smaller, and in an alloy it also counts how the atoms share the space.", "Our own script averages the atoms' charges, and gives any maximum of the density on a bond between two like atoms of a non-metal or metalloid to those atoms.", "Electrons between the atoms, as in an electride, count as an atom's unless the density has a maximum there.", "The values leave out spin–orbit coupling."], "structure": {"cell": {"a": 4.087, "c": 12.428}, "sites": [["Ag", "2g", 0, 0, 0.3319], ["Au", "2e", 0, 0.5, 0.5], ["Au", "2h", 0.5, 0.5, 0.3329], ["Au", "4i", 0, 0.5, 0.1631], ["Sb", "1a", 0, 0, 0]], "relaxed_in": "r²SCAN", "starting_structure": "a calculated one from the Alexandria database"}, "values": {"mean_charges_e": {"Ag": 0.3, "Au": -0.15, "Sb": 0.64}, "charges_of_unlike_sites_e": {"Au1": -0.1, "Au2": -0.1, "Au3": -0.21}, "mean_basin_volumes_Å3": {"Ag": 15.2, "Au": 19.4, "Sb": 22.1}}, "ground_state": {"method": "r²SCAN", "program": "our DFT code", "energy_above_hull_meV_per_atom": 50, "magnetic_order": "none"}, "run_times": {"this_property": ["Our DFT code, r²SCAN single point with Bader charges (11 atoms, 432 k-points): 26 s on 4 vCPUs (AMD EPYC)."]}}